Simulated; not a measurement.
{"formula": "K2MgBr2Cl2", "space_group": "I4/mmm", "property": "refractive index and optical absorption", "method": {"name": "r²SCAN+rVV10 by independent particles, moved to HSE06's gap, without excitons, local fields, phonons or spin–orbit coupling", "program": "dft", "known_error": "In our tests on 54 crystals with direct gaps over 1.2 eV, it missed the refractive index measured below the gap by 3% on average, while Abbe numbers were about a quarter too high, and absorption near the edge was often only half the measured."}, "notes": ["The onsets rest on HSE06's gap, which is too narrow in such halides, and leave out excitons, which lower a real edge and so take back part of that error. In our tests on five, that gap lay from 1.5 eV under the measured edge of absorption to 0.3 above it.", "The remaining notes are on the crystal's structure and ground state.", "The gap of a halide in r²SCAN+rVV10 is typically 25 to 35% too narrow, by our tests."], "caution": "Some of these results are doubtful; see the notes after them.", "values": {"refractive_index_at_long_wavelengths": 1.68, "electronic_permittivity": 2.81, "refractive_index_at_589_nm": 1.7, "refractive_index_at_589_nm_by_polarisation": {"across c": 1.69, "along c": 1.71}, "birefringence_at_long_wavelengths": 0.016, "birefringence_at_589_nm": 0.017, "abbe_number": 42, "onset_of_direct_absorption_at_1_per_μm_eV": 5.87, "onset_above_band_gap_eV": 0.13, "onset_of_direct_absorption_at_10_per_μm_eV": 6.77, "direct_absorption_at_589_nm_per_μm": 0, "efficiency_of_an_ideal_solar_cell_0.5_μm_thick_by_direct_absorption_percent": 0.0}, "structure": {"cell": {"a": 4.912, "c": 16.353}, "sites": [["K", "4e", 0, 0, 0.3621], ["Mg", "2a", 0, 0, 0], ["Br", "4e", 0, 0, 0.1637], ["Cl", "4c", 0, 0.5, 0]], "relaxed_in": "r²SCAN+rVV10", "starting_structure": "a calculated one, made by putting other elements into a structure from the Materials Project or the Crystallography Open Database and relaxing it with the learned potential PET-OMat"}, "ground_state": {"method": "r²SCAN+rVV10", "program": "dft", "energy_above_hull_meV_per_atom": 0, "magnetic_order": "none"}, "notes_on_the_results": {"notes": ["Every transition is moved up by 0.53 eV, which makes the least direct gap 5.83 eV, as in HSE06. The band gap in HSE06 is 5.73 eV, and without phonons nothing is absorbed between the two.", "The transition across r²SCAN+rVV10's least direct gap, at Γ, is allowed: its Kane energy 2|p|²/m is 4.11 eV, as a mean over polarisations (6.2 across c and 0.00 along c). That is summed over the 2 transitions within about 0.03 eV of the lowest. Another strong transition lies only 0.12 eV higher, and isn't counted.", "Some polarisation reaches 1 per μm at 5.85 eV, and at 5.95 eV all of them do, a spread of 0.10 eV. By axis, it is first reached at 5.85 eV across c and 5.95 eV along c.", "Up to 13 eV, the mean ε₂, smoothed by 0.1 eV, has peaks of 4.0 at 8.5 eV and 5.1 at 9.9 eV.", "Spin–orbit coupling, which is left out, narrows the band gap by 0.06 eV, and may move the onsets by as much."]}, "run_times": {"this_property": ["HSE06 single point with band energies (7 atoms, 32 k-points, bands at 4 k-points): 7 s on 16 vCPUs (AMD EPYC).", "r²SCAN+rVV10 single point with independent-particle optics (7 atoms, 100 k-points, 50-point k-mesh for the optics, 64 bands, k·p interpolation between the k-points): 15 s on 4 vCPUs (AMD EPYC).", "r²SCAN+rVV10 single point with independent-particle optics (7 atoms, 100 k-points, 1 k-point for the optics, 20 empty bands): 10 s on 4 vCPUs (AMD EPYC).", "Together these used 3.5 vCPU-minutes."]}}